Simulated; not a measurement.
{"formula": "Y3RuAl3", "space_group": "C2/m", "property": "plasma frequency and Fermi velocity", "method": {"name": "r²SCAN", "program": "The DFT code and BoltzTraP2 26.3.1", "known_error": "In our tests on 28 metals, its plasma frequencies missed the measured ones by 13% in the median and were mostly too high, most of all in the magnets Fe and FeSn, at 1.7 and 2.6 times the measured."}, "notes": ["BoltzTraP2 interpolated the bands from 1499 irreducible k-points. The sums over the Fermi surface are at 300 K, without spin–orbit coupling. The plasma frequency is Drude's, unscreened. All electrons are taken to have one mean free path λ, which isn't calculated. Correlations that make electrons heavier are left out."], "structure": {"cell": {"a": 11.237, "b": 3.895, "c": 15.177, "beta": 106.5}, "sites": [["Y", "4i", 0.0185, 0, 0.3867], ["Y", "4i", 0.1212, 0, 0.9218], ["Y", "4i", 0.2382, 0, 0.2403], ["Ru", "4i", 0.2782, 0, 0.6263], ["Al", "4i", 0.3225, 0, 0.466], ["Al", "4i", 0.4019, 0, 0.9247], ["Al", "4i", 0.4769, 0, 0.7709]], "relaxed_in": "r²SCAN", "starting_structure": "a calculated one from the Alexandria database"}, "values": {"plasma_frequency_eV": 2.69, "rms_fermi_velocity_1e5_m_per_s": 3.13, "resistivity_times_mean_free_path_1e-16_ohm_m2": 24.3, "lowest_plasma_frequency_eV": 1.62, "highest_plasma_frequency_eV": 3.94, "resistivity_times_mean_free_path_along_best_axis_1e-16_ohm_m2": 12.4, "resistivity_times_mean_free_path_along_worst_axis_1e-16_ohm_m2": 57.6}, "ground_state": {"method": "r²SCAN", "program": "dft", "energy_above_hull_meV_per_atom": 71, "magnetic_order": "none"}, "notes_on_the_results": {"notes": ["The plasma frequency is 3.94 eV along b, 1.90 at 7° from the normal to the bc plane and 1.62 at 7° from c, with a root mean square of 2.69. On their own k-mesh, these sums have 0.65 states per eV and atom at the Fermi level.", "The resistivity times λ is 12.4 × 10⁻¹⁶ Ω m² along b, 39.3 at 4° from a and 57.6 at 4° from the normal to the ab plane, with a harmonic mean of 24.3."]}, "run_times": {"this_property": ["r²SCAN single point with band energies, 8 runs (14 atoms, 144 k-points): from 10 s (bands at 64 k-points) to 32 s (bands at 320 k-points) on 16 vCPUs, summing to 3.3 min.", "BoltzTraP2, band interpolation and Boltzmann transport, 4 runs (14 atoms, 11 bands): from 3 s (64 irreducible k-points) to 14 s (1,499 irreducible k-points) on 4 vCPUs (AMD EPYC), summing to 24 s.", "Together these used 54 vCPU-minutes."]}}